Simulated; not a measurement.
{"material": "amorphous SiO₂/largely crystalline HfO₂ with an oxide layer of 75% Al and 25% Pb", "family": "dipole layers between amorphous silica and largely crystalline hafnia", "design": {"dopant": "Pb", "codopant": "Al", "share": 75}, "added_cations_1e14_per_cm2": {"Al": 5.44, "Pb": 1.81}, "method": "Learned potentials made this structure. NEP89 quenched the two films, and PET-MAD relaxed them, and then, with every mass set to 25 u, melted the middle of the stack at 5000 K, held it at 3200 K for 4.5 ps, cooled it to 1400 K in 9 ps and then to 100 K, and relaxed it. r²SCAN at 500 eV (PAW, Γ point, dipole correction) then relaxed it for up to 12 steps, towards 0.12 eV/Å. Atoms tagged 0 stayed where the potentials put them, and those tagged 2 moved as one body. The undoped stacks' and crystalline oxides' values were calculated beforehand in the DFT code, with the same PAW files. A threshold shift is the vacuum step of a blank, which is the same stack with a layer of HfO₂, less this stack's.", "check_against_measurements": "This method missed its check: for six elements, differences between mean shifts were 0.32 V off, where 0.25 was allowed and predicting no change gives 0.44. That supports a large change's direction, and not its size. The other quantities are unchecked. Measured with Al alone, in other stacks: +40 mV for each 10¹⁴/cm² (Suarez-Segovia et al., IEEE Electron Device Letters), and +0.12 V for 0.56 nm of its oxide (Zheng et al., IEEE Transactions on Electron Devices, 2022). No measured shift was compared for Pb.", "limits": "There is no silicon channel, gate metal or fixed charge, and the layer was put at the interface by hand. The potentials have no explicit long-range electrostatics. PET-MAD's energies favour large dipoles more than r²SCAN's do, so it probably exaggerates differences between layers. The slab's free faces can set its gap. The melt's height is fixed by an assumed volume for each oxide, which the added thickness mostly repeats.", "note": "This is one small glass. Its step scatters from glass to glass by 0.6 to 1.2 V, depending on the layer, so only the mean of many is a prediction. A state's shares are as the DFT code divides it among the atoms, and another division would give other shares.", "zero_of_the_shifts": "The blank only adds HfO₂ to HfO₂, which should shift nothing, yet its vacuum step lies 0.26 ± 0.05 V from that of the stack with no layer, for an unknown cause. So the zero of these shifts is unsure by about that much, and those from the blank were mostly more negative than the measured ones. This layer's mean shift is negative from the blank and positive from the stack with no layer, so the calculation doesn't show which way it moves a threshold.", "threshold_shift_of_all_cells_V": {"mean": -0.208, "standard_error": 0.081, "cells": 128, "mean_from_the_stack_with_no_layer": 0.057}, "r2SCAN": {"vacuum_step_hafnia_less_silica_eV": -1.329, "slab_gap_eV": 3.707, "highest_filled_state_shares": {"O": 0.93, "Si": 0.0, "Hf": 0.06, "Pb": 0.0, "Al": 0.0}, "lowest_empty_state_shares": {"O": 0.37, "Si": 0.01, "Hf": 0.03, "Pb": 0.54, "Al": 0.05}, "threshold_shift_V": -0.23, "largest_force_left_eV_per_angstrom": 0.058, "dopants": {"Al": {"effective_coordination_number": 3.9, "oxygen_bond_angstrom": 1.774, "share_of_its_oxygens_on_Si": 0.37, "share_of_its_oxygens_on_Hf": 0.47}, "Pb": {"effective_coordination_number": 3.3, "oxygen_bond_angstrom": 2.331, "share_of_its_oxygens_on_Si": 0.33, "share_of_its_oxygens_on_Hf": 0.33}}, "Si_O_Si_bridges": 43, "oxygens_on_one_Si": 10, "O_O_bonds": 0}, "structure_from_the_learned_potentials": {"cell_angstrom": [10.5, 10.5, 29.0], "elements": "O O Si O O O O Si Si O O Si O O O Si O O Si Si Si O O Si O O O Si O O Si Si O O O O O Si Si O O O Si Si O O Si O O Si O O O O O O O O O Si O Si Si O O O O Si Si O O Si O Hf O Hf O Hf Hf O O Hf Hf O O O O Hf O O O O O O O Hf O Hf O Hf O Hf O O Hf O O Hf O O O Hf O Hf O O O O O Hf O O O Hf O O O O Hf Hf O Hf Hf Hf O O O Hf O O O O O Hf O O O Pb O O Al Al O Al Al O O Pb Al O O Al O", "tags": "0111010001010011100100100000110011000100101011101110101000011010111101111122111211212222112221121111121221112222222211111211121212211212222112221111111111111111111", "positions_angstrom": [[2.293, 9.936, 7.276], [7.695, 0.552, 10.374], [6.03, 5.005, 12.425], [4.772, 4.308, 13.155], [10.026, 10.475, 7.482], [9.826, 4.623, 11.779], [7.614, 9.796, 6.173], [3.198, 8.731, 6.682], [0.568, 2.601, 8.75], [3.665, 2.354, 9.829], [9.346, 1.275, 5.385], [3.716, 1.25, 11.012], [1.461, 1.271, 8.757], [9.196, 4.045, 5.516], [7.606, 5.613, 17.819], [6.789, 6.035, 9.823], [6.979, 7.458, 10.564], [6.15, 9.936, 8.328], [1.002, 10.329, 8.176], [7.994, 4.32, 16.874], [3.392, 6.002, 7.558], [3.493, 7.612, 7.835], [9.587, 4.394, 16.847], [0.441, 7.893, 5.882], [5.853, 1.203, 6.367], [0.282, 7.858, 7.523], [1.754, 5.787, 7.625], [6.083, 5.442, 6.824], [8.15, 5.176, 9.826], [5.077, 0.408, 10.673], [0.398, 6.431, 8.334], [9.341, 2.633, 6.305], [9.732, 3.893, 14.203], [3.058, 4.452, 11.223], [2.081, 8.043, 5.61], [0.166, 2.857, 7.208], [4.703, 9.292, 6.2], [3.12, 3.87, 9.699], [6.062, 10.117, 6.712], [10.09, 9.16, 5.301], [2.337, 9.764, 19.821], [6.029, 2.026, 8.828], [9.796, 9.014, 13.145], [9.2, 10.286, 6.076], [0.929, 9.39, 9.516], [1.617, 3.727, 9.2], [1.001, 10.108, 10.968], [9.614, 5.577, 7.738], [6.074, 9.048, 13.089], [3.342, 3.702, 12.662], [9.804, 3.198, 9.608], [6.267, 6.156, 8.267], [6.058, 6.535, 12.982], [4.55, 5.86, 6.357], [10.363, 0.786, 10.92], [10.116, 6.56, 5.37], [7.469, 5.895, 6.051], [5.995, 3.833, 6.828], [8.076, 2.392, 7.285], [6.263, 0.572, 9.557], [2.507, 0.168, 11.17], [9.087, 5.544, 6.161], [8.842, 0.907, 11.498], [3.85, 4.76, 8.528], [0.599, 9.059, 12.145], [1.697, 7.223, 15.221], [5.813, 5.113, 10.803], [9.649, 4.745, 10.194], [6.465, 2.39, 7.31], [8.629, 2.299, 12.239], [0.194, 6.027, 9.87], [8.93, 3.793, 12.839], [0.52, 0.543, 17.679], [8.143, 2.55, 19.724], [4.609, 0.522, 21.69], [8.101, 1.784, 23.269], [3.079, 1.738, 19.668], [0.35, 4.776, 18.296], [4.873, 0.806, 19.651], [6.347, 2.935, 23.698], [6.931, 4.634, 15.715], [5.888, 6.223, 16.494], [9.847, 4.37, 22.166], [10.18, 6.524, 19.403], [4.608, 5.772, 21.684], [9.854, 0.493, 23.643], [1.098, 0.527, 21.685], [4.603, 7.031, 23.266], [4.218, 5.002, 17.511], [2.388, 9.952, 15.871], [9.857, 8.185, 23.696], [8.104, 8.5, 21.883], [4.606, 8.499, 21.877], [5.493, 0.852, 15.743], [4.356, 6.516, 15.279], [4.602, 1.784, 23.269], [5.056, 2.213, 18.055], [4.434, 5.884, 19.623], [8.736, 7.818, 12.943], [3.233, 3.204, 18.185], [6.407, 5.044, 20.081], [1.099, 1.785, 23.268], [0.33, 8.567, 17.482], [1.098, 3.251, 21.876], [1.1, 7.035, 23.263], [10.26, 9.401, 19.995], [8.109, 8.206, 18.798], [2.63, 5.843, 16.164], [6.358, 0.494, 23.64], [4.601, 3.246, 21.874], [2.85, 5.742, 23.628], [9.854, 9.622, 22.169], [8.097, 5.777, 21.686], [2.85, 4.365, 22.164], [8.098, 3.25, 21.878], [1.092, 5.775, 21.683], [3.177, 4.374, 19.921], [6.383, 1.959, 20.178], [6.55, 8.11, 16.216], [9.394, 9.853, 18.308], [3.042, 7.228, 19.961], [2.851, 8.182, 23.694], [6.078, 9.656, 20.037], [6.288, 8.924, 18.143], [7.628, 2.858, 17.599], [6.352, 5.742, 23.642], [9.286, 4.273, 19.79], [6.351, 8.184, 23.699], [1.308, 7.912, 19.365], [6.357, 9.617, 22.172], [8.109, 0.527, 21.687], [1.198, 0.977, 19.597], [8.166, 6.277, 19.624], [6.35, 4.369, 22.168], [7.478, 0.17, 17.636], [9.849, 2.936, 23.696], [2.851, 0.493, 23.636], [8.103, 7.032, 23.27], [2.85, 2.934, 23.694], [1.185, 3.036, 18.754], [9.518, 1.231, 19.476], [1.103, 8.502, 21.872], [9.848, 5.743, 23.638], [2.854, 9.618, 22.169], [5.469, 7.112, 18.342], [10.265, 9.186, 14.685], [8.833, 10.297, 12.695], [7.202, 9.956, 14.726], [1.731, 6.281, 17.916], [2.221, 4.005, 13.771], [1.028, 8.688, 15.808], [1.406, 0.972, 16.223], [0.666, 1.759, 14.959], [7.112, 7.813, 12.278], [3.925, 0.334, 16.452], [3.632, 2.105, 12.397], [1.594, 4.166, 16.358], [4.17, 7.794, 13.356], [6.41, 1.577, 17.105], [2.898, 1.739, 16.765], [7.426, 4.383, 12.87], [0.83, 3.451, 14.774], [4.604, 10.086, 17.905]]}, "structure_after_r2SCAN": {"cell_angstrom": [10.5, 10.5, 29.0], "elements": "O O Si O O O O Si Si O O Si O O O Si O O Si Si Si O O Si O O O Si O O Si Si O O O O O Si Si O O O Si Si O O Si O O Si O O O O O O O O O Si O Si Si O O O O Si Si O O Si O Hf O Hf O Hf Hf O O Hf Hf O O O O Hf O O O O O O O Hf O Hf O Hf O Hf O O Hf O O Hf O O O Hf O Hf O O O O O Hf O O O Hf O O O O Hf Hf O Hf Hf Hf O O O Hf O O O O O Hf O O O Pb O O Al Al O Al Al O O Pb Al O O Al O", "tags": "0111010001010011100100100000110011000100101011101110101000011010111101111122111211212222112221121111121221112222222211111211121212211212222112221111111111111111111", "positions_angstrom": [[2.293, 9.936, 7.276], [7.674, 0.512, 10.328], [6.054, 4.966, 12.391], [4.845, 4.186, 13.117], [10.026, 10.475, 7.482], [9.901, 4.574, 11.748], [7.614, 9.796, 6.173], [3.198, 8.731, 6.682], [0.568, 2.601, 8.75], [3.653, 2.354, 9.838], [9.346, 1.275, 5.385], [3.682, 1.229, 11.004], [1.461, 1.271, 8.757], [9.196, 4.045, 5.516], [7.316, 5.372, 17.568], [6.781, 6.012, 9.811], [6.899, 7.449, 10.516], [6.15, 9.936, 8.328], [1.002, 10.329, 8.176], [7.731, 4.086, 16.639], [3.392, 6.002, 7.558], [3.493, 7.612, 7.835], [9.324, 4.164, 16.66], [0.441, 7.893, 5.882], [5.853, 1.203, 6.367], [0.282, 7.858, 7.523], [1.754, 5.787, 7.625], [6.083, 5.442, 6.824], [8.169, 5.202, 9.849], [5.047, 0.406, 10.656], [0.398, 6.431, 8.334], [9.341, 2.633, 6.305], [9.758, 3.734, 14.116], [3.059, 4.445, 11.247], [2.081, 8.043, 5.61], [0.166, 2.857, 7.208], [4.703, 9.292, 6.2], [3.119, 3.873, 9.708], [6.062, 10.117, 6.712], [10.09, 9.16, 5.301], [2.072, 9.507, 19.573], [6.029, 2.026, 8.828], [9.692, 9.005, 13.085], [9.2, 10.286, 6.076], [0.926, 9.382, 9.507], [1.613, 3.731, 9.22], [0.962, 10.1, 10.962], [9.614, 5.577, 7.738], [5.9, 8.991, 12.937], [3.379, 3.673, 12.666], [9.791, 3.202, 9.576], [6.267, 6.156, 8.267], [5.986, 6.49, 12.951], [4.55, 5.86, 6.357], [10.331, 0.779, 10.889], [10.116, 6.56, 5.37], [7.469, 5.895, 6.051], [5.995, 3.833, 6.828], [8.076, 2.392, 7.285], [6.239, 0.568, 9.547], [2.474, 0.149, 11.165], [9.087, 5.544, 6.161], [8.803, 0.892, 11.448], [3.85, 4.76, 8.528], [0.527, 9.051, 12.124], [1.346, 6.889, 14.945], [5.819, 5.056, 10.77], [9.667, 4.745, 10.174], [6.465, 2.39, 7.31], [8.54, 2.308, 12.118], [0.203, 6.038, 9.869], [8.947, 3.751, 12.759], [0.211, 0.285, 17.313], [7.845, 2.286, 19.476], [4.296, 0.29, 21.4], [7.788, 1.552, 22.979], [2.771, 1.483, 19.384], [0.103, 4.513, 18.09], [4.549, 0.553, 19.369], [6.034, 2.703, 23.408], [6.695, 4.403, 15.454], [5.629, 5.99, 16.229], [9.534, 4.138, 21.877], [9.903, 6.27, 19.155], [4.296, 5.54, 21.395], [9.541, 0.262, 23.354], [0.785, 0.296, 21.396], [4.29, 6.8, 22.976], [3.968, 4.745, 17.195], [2.212, 9.593, 15.616], [9.544, 7.953, 23.406], [7.792, 8.268, 21.593], [4.293, 8.267, 21.588], [5.245, 0.604, 15.502], [4.07, 6.409, 15.067], [4.289, 1.552, 22.979], [4.74, 1.965, 17.766], [4.144, 5.604, 19.318], [8.631, 7.816, 12.854], [2.905, 2.937, 17.867], [6.105, 4.776, 19.803], [0.786, 1.553, 22.978], [0.117, 8.288, 17.284], [0.785, 3.02, 21.587], [0.787, 6.803, 22.973], [9.983, 9.189, 19.71], [7.846, 7.961, 18.54], [2.377, 5.54, 15.828], [6.045, 0.262, 23.351], [4.288, 3.014, 21.584], [2.538, 5.51, 23.339], [9.541, 9.39, 21.88], [7.784, 5.546, 21.396], [2.537, 4.133, 21.874], [7.786, 3.019, 21.589], [0.78, 5.543, 21.393], [2.85, 4.122, 19.602], [6.073, 1.711, 19.868], [6.297, 7.889, 15.974], [9.116, 9.614, 18.022], [2.777, 6.964, 19.665], [2.538, 7.95, 23.405], [5.782, 9.409, 19.782], [6.017, 8.662, 17.916], [7.34, 2.627, 17.348], [6.039, 5.51, 23.352], [8.994, 4.025, 19.548], [6.038, 7.952, 23.41], [1.033, 7.642, 19.112], [6.044, 9.386, 21.882], [7.796, 0.295, 21.398], [0.897, 0.712, 19.291], [7.895, 6.032, 19.357], [6.037, 4.137, 21.879], [7.184, -0.06, 17.416], [9.536, 2.704, 23.406], [2.538, 0.261, 23.347], [7.79, 6.8, 22.98], [2.537, 2.702, 23.404], [0.851, 2.733, 18.546], [9.219, 0.978, 19.164], [0.79, 8.27, 21.582], [9.535, 5.512, 23.349], [2.541, 9.386, 21.88], [5.212, 6.852, 18.084], [10.121, 9.14, 14.639], [8.764, 10.304, 12.654], [7.011, 9.781, 14.641], [1.468, 6.005, 17.608], [2.295, 4.005, 13.844], [0.836, 8.364, 15.645], [1.157, 0.6, 15.858], [0.716, 1.49, 14.503], [7.003, 7.787, 12.217], [3.682, 0.051, 16.2], [3.567, 2.074, 12.395], [1.418, 3.795, 16.26], [4.011, 7.709, 13.158], [6.127, 1.352, 16.878], [2.596, 1.391, 16.522], [7.496, 4.453, 12.812], [0.823, 3.182, 14.616], [4.341, 9.815, 17.648]]}, "run_times": ["melt and quench of 2 cells with the learned potential PET-MAD, 64 runs (163 atoms): 2,264 to 5,360 s each on 4 vCPUs (AMD EPYC, Intel Xeon).", "r²SCAN relaxation, 128 runs (163 atoms): 98 to 851 s each on 16 vCPUs (AMD EPYC, Intel Xeon).", "HSE06 single point, 4 runs (163 atoms): 408 to 839 s each on 16 vCPUs (AMD EPYC, Intel Xeon)."]}